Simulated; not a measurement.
{"material": "amorphous SiO₂/largely crystalline HfO₂ with an oxide layer of 75% Ge and 25% In", "family": "dipole layers between amorphous silica and largely crystalline hafnia", "design": {"dopant": "In", "codopant": "Ge", "share": 75}, "added_cations_1e14_per_cm2": {"Ge": 5.44, "In": 1.81}, "method": "Learned potentials made this structure. NEP89 quenched the two films, and PET-MAD relaxed them, and then, with every mass set to 25 u, melted the middle of the stack at 5000 K, held it at 3200 K for 4.5 ps, cooled it to 1400 K in 9 ps and then to 100 K, and relaxed it. r²SCAN at 500 eV (PAW, Γ point, dipole correction) then relaxed it for up to 12 steps, towards 0.12 eV/Å. Atoms tagged 0 stayed where the potentials put them, and those tagged 2 moved as one body. The undoped stacks' and crystalline oxides' values were calculated beforehand in the DFT code, with the same PAW files. A threshold shift is the vacuum step of a blank, which is the same stack with a layer of HfO₂, less this stack's.", "check_against_measurements": "This method missed its check: for six elements, differences between mean shifts were 0.32 V off, where 0.25 was allowed and predicting no change gives 0.44. That supports a large change's direction, and not its size. The other quantities are unchecked. No measured shift was compared for Ge. No measured shift was compared for In.", "limits": "There is no silicon channel, gate metal or fixed charge, and the layer was put at the interface by hand. The potentials have no explicit long-range electrostatics. PET-MAD's energies favour large dipoles more than r²SCAN's do, so it probably exaggerates differences between layers. The slab's free faces can set its gap. The melt's height is fixed by an assumed volume for each oxide, which the added thickness mostly repeats.", "note": "This is one small glass. Its step scatters from glass to glass by 0.6 to 1.2 V, depending on the layer, so only the mean of many is a prediction. A state's shares are as the DFT code divides it among the atoms, and another division would give other shares.", "zero_of_the_shifts": "The blank only adds HfO₂ to HfO₂, which should shift nothing, yet its vacuum step lies 0.26 ± 0.05 V from that of the stack with no layer, for an unknown cause. So the zero of these shifts is unsure by about that much, and those from the blank were mostly more negative than the measured ones. This layer's mean shift is negative from the blank and positive from the stack with no layer, so the calculation doesn't show which way it moves a threshold.", "threshold_shift_of_all_cells_V": {"mean": -0.107, "standard_error": 0.071, "cells": 124, "mean_from_the_stack_with_no_layer": 0.168}, "r2SCAN": {"vacuum_step_hafnia_less_silica_eV": 0.509, "slab_gap_eV": 2.689, "highest_filled_state_shares": {"Si": 0.0, "O": 0.95, "Hf": 0.04, "In": 0.0, "Ge": 0.0}, "lowest_empty_state_shares": {"Si": 0.05, "O": 0.58, "Hf": 0.17, "In": 0.08, "Ge": 0.12}, "threshold_shift_V": -2.341, "largest_force_left_eV_per_angstrom": 0.044, "dopants": {"Ge": {"effective_coordination_number": 3.9, "oxygen_bond_angstrom": 1.754, "share_of_its_oxygens_on_Si": 0.45, "share_of_its_oxygens_on_Hf": 0.32}, "In": {"effective_coordination_number": 5.32, "oxygen_bond_angstrom": 2.143, "share_of_its_oxygens_on_Si": 0.18, "share_of_its_oxygens_on_Hf": 0.73}}, "Si_O_Si_bridges": 41, "oxygens_on_one_Si": 14, "O_O_bonds": 0}, "structure_from_the_learned_potentials": {"cell_angstrom": [10.5, 10.5, 29.0], "elements": "Si O O O O Si O Si O O O O O O O O Si O O O O Si Si O Si Si Si Si O O O O O O O O O Si O O O Si Si O O O Si O Si Si Si Si O O Si O O O O O O O Si Si O O Si Si O Si O O Hf O O O Hf O O Hf O Hf Hf Hf O O O Hf Hf Hf O O O O O O O O O O O Hf O Hf Hf O O O Hf Hf O Hf O Hf O O O O O Hf Hf O O O O O Hf O O O O Hf Hf O Hf O O O O O O O Hf Hf O O O In Ge Ge O O O O Ge O In O Ge O O O O Ge O Ge O", "tags": "11111001100110100000000001110111011111111100100110011011011010110000000121211111112121121212121212212222112111111121222221222111221221112222122211111111111111111111111", "positions_angstrom": [[1.556, 10.297, 11.466], [4.231, 9.691, 14.589], [0.078, 1.057, 15.384], [3.628, 4.145, 10.455], [4.206, 0.327, 10.199], [8.188, 0.898, 6.722], [1.486, 5.811, 5.074], [4.43, 0.54, 11.762], [8.323, 4.857, 13.733], [5.612, 6.841, 7.07], [10.018, 4.666, 8.333], [8.374, 3.525, 9.808], [7.505, 5.578, 11.476], [2.063, 1.444, 7.693], [8.874, 8.986, 10.224], [3.98, 1.221, 5.745], [5.26, 0.381, 6.316], [0.76, 6.857, 7.389], [5.217, 0.581, 7.916], [10.128, 4.132, 5.826], [8.543, 2.496, 7.049], [6.962, 6.324, 7.868], [1.515, 7.2, 5.983], [6.756, 0.891, 5.91], [4.861, 9.972, 9.024], [2.231, 4.874, 10.858], [4.694, 3.52, 11.496], [0.502, 2.591, 15.304], [9.312, 0.175, 5.748], [4.177, 2.09, 12.099], [9.338, 7.192, 12.209], [8.017, 8.083, 18.62], [3.102, 7.544, 6.196], [0.476, 9.19, 11.84], [7.574, 1.831, 13.622], [3.1, 9.985, 12.212], [6.26, 9.374, 9.636], [0.642, 2.65, 12.277], [1.677, 10.408, 9.87], [9.621, 2.442, 11.813], [6.533, 5.428, 9.151], [9.05, 2.139, 10.314], [1.259, 4.335, 5.787], [4.125, 8.691, 8.331], [1.62, 5.737, 9.649], [7.865, 5.227, 7.003], [2.407, 1.551, 6.063], [8.539, 9.744, 12.722], [8.165, 6.21, 12.827], [0.943, 5.465, 8.21], [9.067, 4.085, 7.082], [7.758, 9.151, 9.045], [7.862, 1.083, 10.716], [0.387, 9.993, 7.612], [9.397, 8.744, 11.741], [0.814, 3.122, 13.791], [1.448, 0.438, 5.367], [10.231, 1.549, 9.318], [8.515, 4.383, 18.244], [7.754, 7.709, 8.301], [6.104, 3.362, 10.766], [8.077, 10.421, 8.068], [7.17, 4.507, 10.313], [5.087, 9.564, 15.988], [0.643, 8.482, 5.43], [5.111, 9.277, 5.991], [0.287, 9.986, 5.989], [4.492, 8.036, 6.874], [2.027, 2.975, 5.329], [0.948, 0.635, 8.614], [1.867, 4.512, 7.29], [4.982, 4.573, 12.694], [8.413, 9.72, 22.388], [7.852, 6.22, 16.351], [4.532, 9.713, 23.874], [6.421, 0.745, 18.832], [4.792, 1.228, 19.777], [9.083, 1.142, 17.974], [1.23, 9.081, 16.372], [1.854, 6.191, 18.758], [3.367, 10.321, 19.912], [9.701, 7.949, 19.689], [0.578, 0.959, 23.485], [7.505, 2.382, 18.574], [7.298, 0.971, 22.105], [2.149, 8.045, 19.075], [8.487, 6.079, 20.241], [5.829, 0.966, 23.498], [7.484, 6.249, 18.439], [3.17, 6.204, 22.394], [6.791, 2.871, 16.61], [1.723, 9.706, 23.912], [1.318, 0.991, 18.025], [4.532, 6.208, 23.876], [3.294, 4.524, 18.098], [1.724, 6.204, 23.913], [0.698, 4.398, 18.165], [6.977, 6.22, 23.926], [1.727, 2.705, 23.912], [3.207, 5.962, 20.298], [4.582, 4.464, 21.911], [0.58, 7.957, 23.489], [4.578, 0.961, 21.913], [0.579, 4.457, 23.488], [2.032, 2.805, 18.453], [0.138, 9.581, 18.726], [4.535, 2.716, 23.868], [1.737, 3.107, 16.206], [7.787, 3.334, 14.82], [2.425, 9.71, 18.245], [0.659, 2.664, 19.951], [10.038, 10.205, 16.771], [5.647, 5.886, 18.772], [9.93, 4.425, 19.835], [9.825, 0.971, 21.901], [3.355, 2.781, 20.151], [9.829, 7.965, 21.906], [4.582, 7.956, 21.916], [9.782, 9.72, 23.859], [5.829, 4.466, 23.5], [8.415, 6.22, 22.394], [10.349, 6.633, 15.041], [7.3, 7.968, 22.108], [6.978, 2.718, 23.921], [6.975, 9.718, 23.918], [2.077, 6.357, 16.579], [4.563, 4.614, 19.77], [8.879, 9.81, 20.387], [2.051, 0.956, 22.097], [9.783, 6.214, 23.867], [5.941, 3.096, 19.667], [8.413, 2.721, 22.39], [3.168, 9.707, 22.395], [10.32, 6.906, 18.004], [10.072, 0.856, 19.76], [5.822, 0.519, 15.946], [9.827, 4.468, 21.905], [2.056, 7.955, 22.104], [7.3, 4.473, 22.11], [2.052, 4.456, 22.099], [8.66, 2.575, 20.229], [9.786, 2.716, 23.861], [5.831, 7.964, 23.503], [3.168, 2.708, 22.39], [8.797, 9.04, 15.779], [4.055, 9.403, 17.179], [1.349, 1.213, 12.146], [9.915, 5.387, 16.644], [1.251, 7.527, 15.532], [3.464, 8.637, 13.512], [5.817, 0.026, 12.365], [4.455, 7.595, 12.524], [0.516, 6.084, 20.246], [4.041, 1.832, 17.808], [7.494, 0.596, 12.375], [9.589, 3.421, 15.691], [3.263, 4.653, 15.972], [2.478, 5.75, 12.185], [7.677, 7.743, 15.448], [3.947, 6.121, 14.739], [1.942, 8.0, 13.95], [4.557, 3.167, 15.274], [7.335, 7.238, 13.78], [5.14, 2.044, 16.442], [1.21, 3.692, 11.214], [3.998, 5.964, 13.051], [6.118, 8.342, 15.955]]}, "structure_after_r2SCAN": {"cell_angstrom": [10.5, 10.5, 29.0], "elements": "Si O O O O Si O Si O O O O O O O O Si O O O O Si Si O Si Si Si Si O O O O O O O O O Si O O O Si Si O O O Si O Si Si Si Si O O Si O O O O O O O Si Si O O Si Si O Si O O Hf O O O Hf O O Hf O Hf Hf Hf O O O Hf Hf Hf O O O O O O O O O O O Hf O Hf Hf O O O Hf Hf O Hf O Hf O O O O O Hf Hf O O O O O Hf O O O O Hf Hf O Hf O O O O O O O Hf Hf O O O In Ge Ge O O O O Ge O In O Ge O O O O Ge O Ge O", "tags": "11111001100110100000000001110111011111111100100110011011011010110000000121211111112121121212121212212222112111111121222221222111221221112222122211111111111111111111111", "positions_angstrom": [[1.514, 10.292, 11.488], [4.182, 9.702, 14.527], [-0.126, 1.133, 15.452], [3.529, 4.088, 10.471], [4.181, 0.302, 10.194], [8.188, 0.898, 6.722], [1.486, 5.811, 5.074], [4.38, 0.496, 11.77], [8.141, 4.913, 13.783], [5.612, 6.841, 7.07], [10.018, 4.666, 8.333], [8.362, 3.551, 9.861], [7.424, 5.61, 11.503], [2.063, 1.444, 7.693], [8.85, 8.995, 10.236], [3.98, 1.221, 5.745], [5.26, 0.381, 6.316], [0.76, 6.857, 7.389], [5.217, 0.581, 7.916], [10.128, 4.132, 5.826], [8.543, 2.496, 7.049], [6.962, 6.324, 7.868], [1.515, 7.2, 5.983], [6.756, 0.891, 5.91], [4.861, 9.972, 9.024], [2.135, 4.813, 10.887], [4.631, 3.497, 11.497], [0.324, 2.66, 15.357], [9.312, 0.175, 5.748], [4.144, 2.057, 12.089], [9.214, 7.239, 12.267], [7.843, 8.183, 18.641], [3.102, 7.544, 6.196], [0.423, 9.188, 11.836], [7.448, 1.896, 13.6], [3.048, 9.952, 12.199], [6.254, 9.366, 9.624], [0.557, 2.613, 12.316], [1.643, 10.42, 9.885], [9.554, 2.331, 11.829], [6.537, 5.433, 9.147], [9.006, 2.122, 10.309], [1.259, 4.335, 5.787], [4.125, 8.691, 8.331], [1.584, 5.709, 9.662], [7.865, 5.227, 7.003], [2.407, 1.551, 6.063], [8.504, 9.821, 12.717], [8.024, 6.273, 12.887], [0.943, 5.465, 8.21], [9.067, 4.085, 7.082], [7.754, 9.152, 9.053], [7.782, 1.094, 10.673], [0.387, 9.993, 7.612], [9.337, 8.776, 11.776], [0.665, 3.123, 13.818], [1.448, 0.438, 5.367], [10.2, 1.55, 9.294], [8.315, 4.495, 18.295], [7.754, 7.709, 8.301], [6.04, 3.389, 10.75], [8.077, 10.421, 8.068], [7.135, 4.524, 10.346], [4.918, 9.65, 16.006], [0.643, 8.482, 5.43], [5.111, 9.277, 5.991], [0.287, 9.986, 5.989], [4.492, 8.036, 6.874], [2.027, 2.975, 5.329], [0.948, 0.635, 8.614], [1.867, 4.512, 7.29], [4.897, 4.556, 12.693], [8.185, 9.824, 22.467], [7.666, 6.314, 16.411], [4.304, 9.817, 23.953], [6.203, 0.873, 18.837], [4.609, 1.346, 19.866], [8.871, 1.24, 18.04], [1.021, 9.176, 16.416], [1.672, 6.312, 18.828], [3.17, 10.462, 19.921], [9.496, 8.055, 19.753], [0.35, 1.062, 23.564], [7.301, 2.5, 18.621], [7.07, 1.075, 22.184], [1.974, 8.167, 19.114], [8.275, 6.187, 20.292], [5.602, 1.07, 23.577], [7.26, 6.36, 18.513], [2.942, 6.308, 22.473], [6.595, 2.964, 16.62], [1.496, 9.81, 23.991], [1.12, 1.102, 18.025], [4.305, 6.311, 23.954], [3.114, 4.609, 18.17], [1.497, 6.307, 23.991], [0.506, 4.511, 18.241], [6.75, 6.323, 24.005], [1.5, 2.808, 23.99], [2.986, 6.053, 20.371], [4.355, 4.567, 21.989], [0.353, 8.06, 23.568], [4.351, 1.065, 21.992], [0.352, 4.56, 23.567], [1.824, 2.893, 18.526], [-0.042, 9.706, 18.807], [4.308, 2.819, 23.946], [1.532, 3.217, 16.261], [7.617, 3.375, 14.855], [2.235, 9.833, 18.276], [0.449, 2.76, 20.019], [9.838, 10.295, 16.86], [5.428, 6.02, 18.874], [9.729, 4.535, 19.92], [9.598, 1.074, 21.98], [3.151, 2.88, 20.218], [9.602, 8.068, 21.984], [4.355, 8.059, 21.995], [9.555, 9.823, 23.938], [5.601, 4.57, 23.579], [8.188, 6.323, 22.472], [10.212, 6.668, 15.107], [7.073, 8.071, 22.187], [6.75, 2.821, 23.999], [6.747, 9.821, 23.996], [1.975, 6.488, 16.643], [4.355, 4.716, 19.861], [8.669, 9.906, 20.449], [1.824, 1.06, 22.176], [9.556, 6.318, 23.946], [5.745, 3.208, 19.72], [8.186, 2.824, 22.468], [2.941, 9.811, 22.474], [10.17, 7.04, 18.038], [9.839, 0.962, 19.851], [5.613, 0.62, 15.952], [9.599, 4.572, 21.983], [1.828, 8.058, 22.183], [7.072, 4.577, 22.188], [1.824, 4.559, 22.178], [8.44, 2.674, 20.29], [9.558, 2.82, 23.94], [5.603, 8.067, 23.582], [2.94, 2.811, 22.469], [8.629, 9.131, 15.8], [3.814, 9.507, 17.126], [1.324, 1.206, 12.184], [9.708, 5.476, 16.738], [1.075, 7.612, 15.615], [3.354, 8.591, 13.561], [5.786, 0.001, 12.336], [4.283, 7.55, 12.508], [0.303, 6.202, 20.3], [3.844, 1.931, 17.866], [7.434, 0.65, 12.363], [9.407, 3.497, 15.709], [3.085, 4.747, 16.063], [2.358, 5.66, 12.231], [7.509, 7.832, 15.506], [3.836, 6.139, 14.755], [1.803, 8.059, 14.025], [4.315, 3.231, 15.321], [7.192, 7.314, 13.822], [4.93, 2.128, 16.493], [1.083, 3.65, 11.215], [3.881, 5.918, 13.078], [5.956, 8.43, 16.028]]}, "run_times": ["melt and quench of 2 cells with the learned potential PET-MAD, 64 runs (167 atoms): 2,345 to 8,513 s each on 4 vCPUs (AMD EPYC, Intel Xeon).", "r²SCAN relaxation, 126 runs (167 atoms): 116 to 744 s each on 16 vCPUs (AMD EPYC, Intel Xeon).", "HSE06 single point, 4 runs (167 atoms): 436 to 985 s each on 16 vCPUs (AMD EPYC, Intel Xeon).", "r²SCAN relaxation (167 atoms): 988 s on 16 vCPUs (Intel Xeon)."]}